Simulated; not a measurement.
{"formula": "MgUCl6", "space_group": "C2/m", "property": "refractive index and optical absorption", "method": {"name": "r²SCAN+rVV10 by independent particles, moved to HSE06's gap, without excitons, local fields, phonons or spin–orbit coupling", "program": "dft", "known_error": "We have no test on magnets, and in our tests on 54 other crystals with direct gaps over 1.2 eV, it missed the refractive index measured below the gap by 3% on average."}, "notes": ["Spin–orbit coupling, which is left out, splits a partly filled f shell, and may change the gap and this spectrum markedly.", "The onsets share the error of HSE06's gap. We have no test on such magnets, and in our tests on four magnetic dioxides of actinides HSE06 missed the measured gap by 0.3 eV on average.", "Coordinates of k are in the reciprocal axes of the conventional cell.", "The remaining notes are on the crystal's structure and ground state.", "A partly filled 5f shell has several states in r²SCAN, and a calculation can end in one that is up to 0.1 eV per atom above the lowest, with another gap and another ranking of the magnetic orders. In our tests against measurement, r²SCAN bound uranium's fluorides and chlorides too strongly, by 0.06 to 0.24 eV per atom, and most at its highest valences.", "The ground state's moments on uranium are the spins alone, without the orbital moments that spin–orbit coupling brings. The real moments on uranium, and their order, may be quite different, or they may vanish.", "r²SCAN puts the filled 5f levels of uranium too high and the empty ones too low, so the real gap may be much wider than r²SCAN's, as it was by 1.5 to 2 eV in our tests of three dioxides.", "r²SCAN+rVV10 can choose the wrong magnetic order, or give one to a crystal that really has none."], "caution": "Some of these results are doubtful; see the notes after them.", "structure": {"cell": {"a": 6.419, "b": 10.882, "c": 6.355, "beta": 107.05}, "sites": [["Mg", "2a", 0, 0, 0], ["U", "2d", 0, 0.5, 0.5], ["Cl", "4i", 0.249, 0, 0.756], ["Cl", "8j", 0.2327, 0.1587, 0.2396]], "relaxed_in": "r²SCAN+rVV10", "starting_structure": "a calculated one from the Alexandria database"}, "values": {"refractive_index_at_long_wavelengths": 1.77, "electronic_permittivity": 3.13, "refractive_index_at_589_nm": 1.8, "refractive_index_at_589_nm_by_polarisation": {"along b": 1.75, "at 4° from c": 1.81, "nearly perpendicular to the bc plane": 1.83}, "birefringence_at_long_wavelengths": 0.066, "birefringence_at_589_nm": 0.074, "abbe_number": 36, "onset_of_direct_absorption_at_1_per_μm_eV": 3.29, "onset_above_band_gap_eV": 0.13, "onset_of_direct_absorption_at_10_per_μm_eV": 5.41, "direct_absorption_at_589_nm_per_μm": 0, "efficiency_of_an_ideal_solar_cell_0.5_μm_thick_by_direct_absorption_percent": 1.1}, "ground_state": {"method": "r²SCAN+rVV10", "program": "dft", "energy_above_hull_meV_per_atom": 57, "magnetic_order": "ferromagnetic", "kind_of_order_is_decided_in_this_method": false}, "notes_on_the_results": {"notes": ["Every transition is moved up by 2.11 eV, which makes the least direct gap 3.17 eV, as in HSE06. That is also its band gap, to within 0.02 eV.", "The transition across r²SCAN+rVV10's least direct gap, at the zone-boundary point k = (0.5, 0.5, 0), is forbidden or nearly so: its Kane energy 2|p|²/m is under 0.01 eV. No transition at that point up to 3.0 eV higher has a mean Kane energy of 1 eV.", "Some polarisation reaches 1 per μm at 3.27 eV, but from 3.47 to 4.38 eV none does, and only at 5.10 eV do they all. The first polarisation lies at 49° from a and the last nearly perpendicular to the ab plane, 37° apart. In between, the strongest absorption falls back to 0.00 per μm, at 4.65 eV.", "Up to 10 eV, the mean ε₂, smoothed by 0.1 eV, has peaks of 2.0 at 6.2 eV and 3.6 at 8.9 eV.", "Sunlight (AM1.5G) offers 1.2 mA/cm² above the band gap of 3.16 eV, of which a film 500 nm thick on a mirror, with no reflection at its front, absorbs 0.4. With only the radiative loss of a perfect absorber with that gap, a film's efficiency would be 1.1%. That is as uncertain as the absorption near the edge.", "The shift exceeds the gap that it corrects, so the strength of the absorption near the edge is uncertain. Where that absorption is strong, the index is uncertain too, even at long wavelengths. In a magnet one shift for all transitions is crude, and those within an ion's own shell, which colour many such crystals, are missing. Local fields would lower the index and the absorption most for light polarised perpendicular to its layers. In our tests on four layered semiconductors, that index less the one within the layers was 0.2 to 0.6 too high, so a large birefringence may be half the real one, and a small one many times too small or of the wrong sign. With uranium, spin–orbit coupling could lower the edge by anything from almost nothing to about 1.2 eV, and no value from this spectrum is corrected for that. If p, d or f levels of uranium form a band edge, spin–orbit coupling mixes them, which can brighten a weak or forbidden transition, though not one that parity forbids, and can shrink the spread between polarisations. r²SCAN+rVV10 misplaces the f levels of uranium, so the transitions from or to them are unreliable.", "A weaker band lies below the main absorption, and the onset at 1 per μm may be either's.", "The remaining notes are on the crystal's structure and ground state.", "The magnetic order is undecided, since the lowest states are too close to rank with confidence.", "The gap depends on the order: in r²SCAN+rVV10 and on the same k-points, another state, with opposed spins and no net moment, has a gap that is 0.06 eV wider."]}, "run_times": {"this_property": ["HSE06 single point with band energies, 2 runs (8 atoms, 36 k-points, bands at 5 k-points, spin-polarised): 1.9 to 6.2 min each on 16 vCPUs (Intel Xeon).", "PBEsol+U single point, 2 runs (8 atoms, 18 k-points, spin-polarised): 7 to 12 s each on 4 vCPUs (Intel Xeon).", "PBEsol+U search for the lowest filling of the orbitals (8 atoms, 18 k-points, spin-polarised, light settings): 78 s on 4 vCPUs (Intel Xeon).", "r²SCAN+rVV10 single point with independent-particle optics, 2 runs (8 atoms, 192 k-points, spin-polarised): 3.0 min (1 k-point for the optics, 25 empty bands) and 5.6 min (51 empty bands, k·p interpolation between the k-points) on 16 vCPUs (Intel Xeon).", "Together these used 4.6 vCPU-hours."]}}